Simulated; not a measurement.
{"formula": "Ti2GaSi", "space_group": "Amm2", "property": "plasma frequency and Fermi velocity", "method": {"name": "r²SCAN", "program": "The DFT code and BoltzTraP2 26.3.1", "known_error": "In our tests on 28 metals, its plasma frequencies missed the measured ones by 13% in the median and were mostly too high, most of all in the magnets Fe and FeSn, at 1.7 and 2.6 times the measured."}, "notes": ["BoltzTraP2 interpolated the bands from 528 irreducible k-points. The sums over the Fermi surface are at 300 K, without spin–orbit coupling. The plasma frequency is Drude's, unscreened. All electrons are taken to have one mean free path λ, which isn't calculated. Correlations that make electrons heavier are left out."], "values": {"plasma_frequency_eV": 3.36, "rms_fermi_velocity_1e5_m_per_s": 3.64, "resistivity_times_mean_free_path_1e-16_ohm_m2": 16.2, "lowest_plasma_frequency_eV": 2.76, "highest_plasma_frequency_eV": 4.24, "resistivity_times_mean_free_path_along_best_axis_1e-16_ohm_m2": 10.2, "resistivity_times_mean_free_path_along_worst_axis_1e-16_ohm_m2": 24.3}, "structure": {"cell": {"a": 3.65, "b": 3.593, "c": 9.487}, "sites": [["Ti", "2a", 0, 0, 0], ["Ti", "2b", 0.5, 0, 0.2827], ["Ga", "2a", 0, 0, 0.7272], ["Si", "2b", 0.5, 0, 0.5555]], "relaxed_in": "r²SCAN", "starting_structure": "a calculated one from the Alexandria database"}, "ground_state": {"method": "r²SCAN", "program": "dft", "energy_above_hull_meV_per_atom": 43, "magnetic_order": "none"}, "notes_on_the_results": {"notes": ["The plasma frequency is 4.24 eV along a, 2.89 along c and 2.76 along b, with a root mean square of 3.36. On their own k-mesh, these sums have 0.51 states per eV and atom at the Fermi level.", "The resistivity times λ is 10.2 × 10⁻¹⁶ Ω m² along a, 21.8 along c and 24.3 along b, with a harmonic mean of 16.2."]}, "run_times": {"this_property": ["r²SCAN single point with band energies, 3 runs (4 atoms, 756 k-points): from 15 s (bands at 216 k-points) to 26 s (bands at 320 k-points) on 4 vCPUs (Intel Xeon), summing to 58 s.", "BoltzTraP2, band interpolation and Boltzmann transport, 2 runs (4 atoms, 3 bands): 3 s (216 irreducible k-points) and 3 s (528 irreducible k-points) on 4 vCPUs (AMD EPYC).", "Together these used 4.3 vCPU-minutes."]}}